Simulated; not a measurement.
{"step": "Al(N(CH3)2)2(iPr-amd)* → Al(N(CH3)2)2* + iPr-amd*", "abbreviations": {"iPr-amd": "N,N'-diisopropylacetamidinate, C8H17N2"}, "face": "CoAl(110)", "about": "Part of a network of reactions for the thermal atomic layer deposition of CoAl on itself. The slab was cut from the crystal at rev-vdW-DF2's lattice (a = 2.839 Å), and is 6.2 Å thick, with its lowest 50% of atoms held and Al and Co outermost. It's the face that NiAl and RhAl have lowest in rev-vdW-DF2, and its surface energy is 5% above that of CoAl's own lowest, (210), at the middle of the film's range of chemical potentials. In rev-vdW-DF2's tests of this slab with Cl, CO and an adatom, a finer k-mesh than the energies' moved an energy of adsorption by up to 0.02 eV (0.8%), a wider cell (where the site was the same) by 0.006 eV (0.3%), and more held layers by 0.04 eV (1.9%), where the percentages are of those energies' mean size. The clean slab has no moment in rev-vdW-DF2, but r²SCAN+rVV10 has a magnetic state that is 41 meV an atom lower, which isn't used.", "method": "Plane-wave PAW DFT in our DFT code. rev-vdW-DF2 made the structures and vibrations, from starts that learned potentials proposed, and r²SCAN+rVV10, optB88-vdW and RPBE are single points on those structures. optB88-vdW is close kin to rev-vdW-DF2, so their agreement shows little, and RPBE has no dispersion, so it binds large fragments too weakly. A star marks what is adsorbed. Each fragment is alone in its cell on a clean face, where a film that grows is crowded and rough. Energies are electronic, with no zero-point energy unless they say so. The slab is Al56Co56, with its lowest 56 atoms held, in a cell of 1.60 nm² by 25 Å, with a dipole correction. Its k-mesh is 2×2 shifted for structures and 2×2 shifted for energies, which are extrapolated from a Gaussian smearing of 0.2 eV. Each energy had a search for lower electronic states. rev-vdW-DF2's also tested for a magnet, and the other methods have spin only where it found one. Wavenumbers are with the slab held still, so by the reduced mass the stretch of a bond to one of its atoms is too low, by up to about half where that atom is much the lighter. Reactants and products are each at their lowest found, and apart, from runs that aren't among those timed here. Free molecules and solids were relaxed in rev-vdW-DF2 too, in cells and meshes of their own, and each method has one cutoff for them and the slab. Atoms count as bonded within 1.22 times the sum of their covalent radii plus 0.1 Å, and hollows of different stacking aren't told apart.", "search": "The learned potential PET-MAD began 32 scans, and refined the lowest, which it also tried at 24 other places. Another learned potential climbed from 32 copies of the lowest tops. DFT tried 1 of the lowest paths, and a lower one may exist. Moves between sites and conformers are taken to be faster than the step. One calculator jumped between all these structures, which is the likely cause of any warning on its trajectory's energy.", "known_errors": ["Against 15 barriers of small molecules on Ru, Rh, Ir and NiAl, derived from measurements (three are those of functionals that match molecular beams, one of them RPBE), the mean absolute error was 0.41 eV (46% of the mean size) in rev-vdW-DF2, 0.50 (55%) in r²SCAN+rVV10, 0.35 (39%) in optB88-vdW and 0.16 (18%) in RPBE. On average rev-vdW-DF2 put the 7 from the gas 0.56 eV (77%) too low, the 5 splittings on the surface 0.29 eV (31%) too low and the 3 recombinations 0.28 eV (22%) too high. In rev-vdW-DF2, 29 differences between them of over 0.2 eV (0.87 on average) were 58% off, and 86% had the right sign. So rev-vdW-DF2 missed our pass mark (0.2 eV and 25%, with differences under 50% off and 85% right in sign). RPBE met it. Trends between faces are barely tested. No measured case had a halogen, a precursor or a large ligand, or was on Mo or a silicide.", "In all 26 whole reactions that were checked against tabulated enthalpies (of metal halides, carbonyls and RuO₄), all four methods put the way from the gaseous precursor to the film too far uphill, by a mean 1.6 to 1.9 eV a molecule (47% to 57% of the mean size). Their spread doesn't show this error, and how it's shared among the steps is unknown.", "A random 162 steps were searched again on PET-MAD alone, about three times as hard and from another seed. In rev-vdW-DF2 its top was over 0.1 eV lower (about 14% of a typical barrier) in 24, and that much higher in 11. Only 10 of the lower ones were converged saddles that lead to the products, and those were at most 0.5 eV lower.", "As a test of the program alone, VASP made r²SCAN+rVV10 single points on the same structures for 1099 steps of smaller fragments without spin. Its barriers differed from our DFT code's by a mean 0.004 eV (0.6% of their mean size), and by at most 0.03."], "outcome": "The top is a saddle that was converged on DFT's forces, with a negative curvature along its mode. DFT relaxations from its two sides gave the structures before and after it. Those could stop at 0.05 eV/Å, so either may be a shelf and no true minimum.", "top_above_the_reactants_eV": {"rev-vdW-DF2": 0.16, "r²SCAN+rVV10": 0.0, "optB88-vdW": 0.24, "RPBE": 0.84, "range": "0.84 eV, 271% of their mean size (0.24 eV without RPBE)"}, "top_above_the_free_molecule_eV": {"rev-vdW-DF2": -1.82, "r²SCAN+rVV10": -2.07, "optB88-vdW": -1.9, "RPBE": 1.35, "range": "3.42 eV, 192% of their mean size (0.25 eV without RPBE)", "signs": "differ, but only by RPBE's"}, "reaction_energy_eV": {"rev-vdW-DF2": -0.55, "r²SCAN+rVV10": -0.68, "optB88-vdW": -0.33, "RPBE": 0.08, "range": "0.76 eV, 185% of their mean size (0.35 eV without RPBE)", "signs": "differ, but only by RPBE's"}, "rates": {"about": "By transition-state theory, at kT/h over the highest in free energy of the top and the two sides, with no tunnelling, diffusion or count of equivalent paths. Where two fragments meet, a constant is per site, and is to be multiplied by both coverages. The adsorbate's atoms vibrate harmonically on a rigid slab, with imaginary modes and those under 50 cm⁻¹ raised to that, which understates the entropy of what is loosely bound.", "°C": [200, 300, 400], "forward": {"rev-vdW-DF2_zero_point_change_to_the_top_eV": -0.07, "rev-vdW-DF2_prefactor_over_the_top_at_300_°C_per_s": "1.0e+12", "log10_rate_constant_per_s": {"rev-vdW-DF2": [11.0, 11.2, 11.3], "r²SCAN+rVV10": [12.7, 12.6, 12.5], "optB88-vdW": [10.2, 10.5, 10.7], "RPBE": [3.8, 5.2, 6.2], "range": [8.9, 7.4, 6.3], "range_without_RPBE": [2.5, 2.1, 1.8]}}, "backward": {"rev-vdW-DF2_zero_point_change_to_the_top_eV": 0.0, "rev-vdW-DF2_prefactor_over_the_top_at_300_°C_per_s": "4.1e+12", "log10_rate_constant_per_s": {"rev-vdW-DF2": [5.1, 6.5, 7.4], "r²SCAN+rVV10": [5.4, 6.7, 7.5], "optB88-vdW": [6.6, 7.6, 8.4], "RPBE": [4.5, 5.9, 6.9], "range": [2.1, 1.7, 1.5], "range_without_RPBE": [1.5, 1.1, 1.0]}}, "from_the_gas": {"about": "Of an ideal gas that is trapped at every collision, and then either leaves or takes this step, on 15 sites a nm².", "collisions_per_site_and_s_at_10_Pa": [5000.0, 4600.0, 4200.0], "log10_chance_per_collision": {"rev-vdW-DF2": [0.0, 0.0, 0.0], "r²SCAN+rVV10": [0.0, 0.0, 0.0], "optB88-vdW": [0.0, 0.0, 0.0], "RPBE": [-24.9, -22.3, -20.5], "range": [24.9, 22.3, 20.5], "range_without_RPBE": [0.0, 0.0, 0.0]}}}, "in_rev-vdW-DF2": {"apart": {"Al(N(CH3)2)2(iPr-amd)*": "Al to 2 Al and 1 Co; N to 1 Al (×2)", "Al(N(CH3)2)2*": "Al to 2 Al and 2 Co; N to 1 Al (×2)", "iPr-amd*": "C to 1 Co; N to 1 Al and 1 Co (×2)"}, "along_the_path": {"before": {"eV_against_the_top_on_the_structures_mesh": -0.01, "parting_Al1–N7_Å": 2.26, "bonded": "Al to 2 Al and 1 Co; N to 1 Al (×2); N to 1 Co"}, "top": {"eV_against_the_top_on_the_structures_mesh": 0.0, "parting_Al1–N7_Å": 2.47, "bonded": "Al to 2 Al and 1 Co; N to 1 Al (×2); N to 1 Co"}, "after": {"eV_against_the_top_on_the_structures_mesh": -0.36, "parting_Al1–N7_Å": 4.33, "bonded": "Al to 2 Al and 1 Co; N to 1 Al and 1 Co; N to 1 Co; N to 1 Al"}}, "at_the_top": {"bonds_to_the_slab_Å": {"Al1–Co(s)": [2.3], "Al1–Al(s)": [2.85, 3.01], "N7–Al(s)": [2.06], "N18–Co(s)": [2.05], "N33–Al(s)": [2.1]}, "own_bonds_Å": {"C2–C6": 1.51, "Al1–N7": 2.47, "C6–N7": 1.38, "N7–C8": 1.5, "C8–C10": 1.54, "C8–C14": 1.53, "C6–N18": 1.32, "N18–C19": 1.5, "C19–C21": 1.53, "C19–C25": 1.53, "Al1–N33": 1.99, "C29–N33": 1.48, "N33–C34": 1.47, "Al1–N42": 1.84, "C38–N42": 1.45, "N42–C43": 1.45}, "bader_charge_e": -0.39, "bader_charges_e": {"Al1": 2.15, "C2": 0.02, "C6": 0.96, "N7": -1.37, "C8": 0.31, "C10": 0.02, "C14": 0.0, "N18": -1.11, "C19": 0.29, "C21": 0.01, "C25": 0.02, "C29": 0.29, "N33": -1.46, "C34": 0.3, "C38": 0.36, "N42": -1.38, "C43": 0.34}, "work_function_eV": {"clean": 5.01, "with_it": 3.75}, "d_band_centre_of_the_bonded_atoms_when_clean_eV": -0.72, "largest_move_of_a_slab_atom_Å": 0.31, "wavenumbers_cm-1": "50i 58 61 71 79 85 99 116 123 132 144 151 155 162 171 180 187 192 194 200 208 219 225 239 245 266 279 290 299 306 315 318 334 353 361 388 394 399 423 432 437 493 499 576 589 598 698 759 776 857 884 889 893 902 924 933 956 978 998 1006 1024 1042 1072 1077 1093 1095 1103 1111 1113 1115 1129 1132 1146 1150 1203 1217 1231 1248 1264 1308 1333 1346 1349 1362 1365 1370 1373 1378 1379 1381 1403 1406 1408 1409 1414 1417 1417 1423 1428 1436 1439 1439 1443 1452 1453 1459 1462 1471 1487 2515 2735 2781 2820 2826 2833 2844 2870 2871 2905 2922 2923 2948 2954 2960 2965 2971 2973 2986 2987 2988 3005 3008 3013 3018 3042 3043 3054 3148", "structure_Å": "Al1 0.00 0.00 2.06; C2 1.85 -2.56 4.30; H3 1.48 -3.53 4.62; H4 2.88 -2.47 4.67; H5 1.25 -1.77 4.78; C6 1.85 -2.38 2.80; N7 2.17 -1.15 2.29; C8 3.26 -0.36 2.96; H9 3.38 0.51 2.27; C10 2.99 0.24 4.34; H11 1.95 0.58 4.45; H12 3.21 -0.45 5.17; H13 3.63 1.12 4.47; C14 4.58 -1.13 2.95; H15 4.57 -2.00 3.61; H16 5.41 -0.47 3.24; H17 4.81 -1.50 1.92; N18 1.54 -3.37 1.96; C19 0.84 -4.58 2.51; H20 0.49 -5.10 1.57; C21 1.77 -5.59 3.17; H22 2.71 -5.69 2.60; H23 1.28 -6.58 3.18; H24 2.03 -5.33 4.20; C25 -0.47 -4.34 3.27; H26 -1.07 -3.59 2.74; H27 -0.34 -4.01 4.31; H28 -1.03 -5.28 3.28; C29 -1.17 2.44 3.08; H30 -1.31 3.51 2.87; H31 -2.06 1.90 2.72; H32 -1.08 2.31 4.17; N33 0.05 1.96 2.39; C34 1.20 2.70 2.94; H35 1.10 3.78 2.72; H36 1.26 2.58 4.04; H37 2.14 2.35 2.49; C38 -0.93 -0.35 4.79; H39 -0.91 -1.24 5.45; H40 -1.79 0.27 5.13; H41 -0.01 0.23 4.99; N42 -1.04 -0.72 3.39; C43 -2.31 -1.37 3.16; H44 -3.17 -0.69 3.32; H45 -2.46 -2.25 3.82; H46 -2.39 -1.74 2.11; Al(s) -0.11 2.25 0.31; Al(s) 2.17 -1.00 0.24; Co(s) -0.12 -0.20 -0.23; Co(s) 2.13 -3.51 0.00"}}, "notes": ["Whatever has over nine atoms other than H is in a wider cell than the rest. Each energy is taken against its own cell's clean slab.", "In RPBE the reactant lies above the free molecule at this structure, so that method's rates here mean little.", "No barrier was sought between the gas and its adsorbed state."], "run_times": ["a search for a fragment's poses with the learned potential PET-MAD (158 atoms): 1,939 s on 16 vCPUs (AMD EPYC).", "a search for a step's saddles with the learned potential PET-MAD (158 atoms): 2,868 s on 16 vCPUs (AMD EPYC).", "rev-vdW-DF2 search for a saddle and its ends in our DFT code, with the learned potential PET-MAD choosing the steps (158 atoms): 785 s on 16 vCPUs (AMD EPYC).", "rev-vdW-DF2 relaxation of a slab in our DFT code (112 atoms): 90 s on 16 vCPUs (AMD EPYC).", "rev-vdW-DF2 single point on a slab in our DFT code, with a search for lower electronic states, 3 runs (112 to 158 atoms): 39 to 1,144 s each on 16 vCPUs (AMD EPYC).", "r²SCAN+rVV10 single point on a slab in our DFT code, with a search for lower electronic states, 2 runs (112 to 158 atoms): 229 to 292 s each on 16 vCPUs (AMD EPYC, Intel Xeon).", "optB88-vdW single point on a slab in our DFT code, with a search for lower electronic states, 2 runs (112 to 158 atoms): 59 to 169 s each on 16 vCPUs (AMD EPYC, Intel Xeon).", "RPBE single point on a slab in our DFT code, with a search for lower electronic states, 2 runs (112 to 158 atoms): 34 to 37 s each on 16 vCPUs (AMD EPYC).", "searches for saddles and their ends with a learned potential, and not DFT (158 atoms): 43 s on one shared H100.", "rev-vdW-DF2 force constants of an adsorbate by finite differences in our DFT code, 8 runs (158 atoms): 842 to 2,214 s each on 16 vCPUs (AMD EPYC, Intel Xeon)."]}